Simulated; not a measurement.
{"material": "amorphous Si₆₆Sr₂₁Ge₁₃ oxide", "family": "silicate glasses and oxynitrides", "design": {"base": "Si", "second": "Sr", "second_percent": 21, "third": "Ge", "third_percent": 13, "fourth": null, "fourth_percent": 0, "nitrogen": 0}, "nominal_atomic_percent": {"Ge": 4.66, "O": 64.16, "Si": 23.66, "Sr": 7.53}, "method": "One cell of this glass, which learned potentials quenched from the melt and DFT then relaxed. One cell's values scatter about the glass's. Springs kept the hot anions from pairing. So fast a quench leaves more disorder than a real glass has, and the composition may really crystallise or unmix. VASP then calculated the cells in r²SCAN+rVV10 at one k-point, without spin. A cell counts as relaxed if no force is over 0.15 eV/Å. A learned potential proposes how the ions follow a strain or a field, and directions in which it slides are pinned. That can leave one cell's modulus a fifth too high. The moduli are Voigt's averages, an upper bound. Neighbours are counted within 1.32 times the cation's usual distance to its three nearest anions, and their means are over the cations. The mean bond length averages each kind of bond's median. The formation energy is from the elements' crystals and molecules, whose runs had their own cutoff and k-meshes, with no correction. The electrons' responses are plain r²SCAN's. The spectrum is of independent electrons on a finer mesh, with the empty bands raised by HSE06's shift. Tauc's line is fitted where α is 30,000 to 200,000 per cm, and no gap is given where it ends well below the cells' lowest transitions. The index is at 633 nm, from ε∞ in a finite field, with that spectrum's dispersion.", "check_against_measurements": {"summary": "Against measurements on dense films and bulk glasses of oxides and oxynitrides, this method's mean error, and its root-mean-square error in a change, were: density 1% low and 5% (45 cases); Young's modulus 18% low and 21% (29 cases); index 1% high and 3% (34 cases); dielectric constant κ 3% low and 37% (76 cases); Tauc gap 13% low and 23% (31 cases, and 1 with no value). Over amorphous materials of all sorts, they were 1% high and 2% for 50 bond lengths, and 1% high and 13% for 53 coordination numbers. No formation energy or thermal conductivity was compared.", "properties": {"density": {"bar": "met", "least_change_taken_as_resolved": "12%"}, "Young's modulus": {"bar": "missed, with an error in a change of 21% (23% among films), against a bar of 11% and 64% for predicting no change", "least_change_taken_as_resolved": "26%"}, "refractive index": {"bar": "missed, with an error in a change of 4.1% among films, against a bar of 3.5% and 19% for predicting no change", "least_change_taken_as_resolved": "7%"}, "dielectric constant κ": {"bar": "missed, with an error in a change of 37% (45% among films), against a bar of 15% and 90% for predicting no change", "least_change_taken_as_resolved": "57%"}, "Tauc gap": {"bar": "missed, with an error in a change of 23%, against a bar of 9% and 39% for predicting no change", "least_change_taken_as_resolved": "26%"}, "mean bond length": {"bar": "missed, with an error in a change of 2.7% among films, against a bar of 2% and 22% for predicting no change", "least_change_taken_as_resolved": "4%"}, "mean coordination number": {"bar": "missed, with an error in a change of 13% (15% among films), against a bar of 10% and 69% for predicting no change", "least_change_taken_as_resolved": "17%"}}}, "atoms_in_the_cell": {"Ge": 5, "O": 66, "Si": 24, "Sr": 8}, "density_g_per_cm3": 3.061, "youngs_modulus_gpa": 48.141, "mean_coordination": 4.622, "mean_bond_length_angstrom": 1.948, "formation_energy_ev_per_atom": -2.872, "bulk_modulus_gpa": 38.271, "shear_modulus_gpa": 18.654, "failures": [], "structure_from_the_learned_potential": {"cubic_cell_side_angstrom": 11.499, "positions_angstrom": {"Ge": [[4.0, 7.031, 1.836], [0.202, 2.823, 7.425], [4.72, 0.534, 6.46], [2.139, 8.958, 8.422], [3.323, 6.447, 4.388]], "O": [[4.042, 6.26, 6.008], [9.158, 7.891, 2.243], [8.415, 2.969, 0.703], [7.074, 1.198, 10.908], [8.78, 5.294, 8.659], [6.104, 10.608, 0.785], [6.981, 2.369, 4.968], [7.014, 5.103, 0.927], [5.715, 5.838, 7.926], [8.613, 8.386, 5.43], [1.299, 3.34, 6.136], [0.797, 0.276, 5.5], [1.479, 10.337, 7.575], [6.768, 6.066, 5.623], [4.118, 4.313, 9.646], [4.387, 0.222, 2.113], [2.222, 9.9, 2.906], [11.266, 8.453, 5.558], [3.813, 9.11, 8.722], [9.694, 0.829, 11.123], [10.603, 4.225, 7.242], [4.728, 1.119, 4.844], [10.911, 7.325, 11.071], [5.268, 10.503, 7.022], [6.639, 3.969, 9.538], [5.896, 6.294, 10.35], [2.412, 10.975, 0.548], [3.557, 1.884, 0.147], [10.644, 9.899, 10.549], [4.877, 9.694, 3.439], [2.646, 4.756, 4.41], [0.118, 4.253, 3.858], [2.925, 8.162, 4.704], [4.386, 5.494, 0.882], [1.414, 8.737, 9.977], [8.879, 2.746, 9.563], [7.306, 9.708, 2.784], [11.29, 5.242, 9.602], [1.985, 1.52, 2.192], [5.5, 10.952, 9.684], [3.076, 10.58, 5.298], [0.734, 6.028, 5.608], [9.472, 10.469, 1.332], [7.765, 3.381, 7.193], [9.974, 9.857, 3.689], [0.511, 5.201, 0.76], [1.591, 7.621, 7.457], [8.042, 10.344, 10.529], [5.803, 7.496, 1.282], [9.963, 10.678, 6.129], [3.409, 8.463, 0.947], [3.061, 0.832, 7.064], [0.759, 9.024, 0.992], [4.789, 6.615, 3.411], [6.615, 0.56, 3.105], [10.488, 1.672, 6.849], [5.754, 1.668, 7.348], [0.942, 2.426, 8.861], [10.564, 6.835, 7.534], [2.421, 6.574, 2.644], [9.009, 4.815, 2.642], [10.214, 1.189, 4.282], [9.475, 5.244, 0.001], [5.305, 2.944, 2.911], [5.274, 3.934, 6.235], [6.467, 8.762, 8.592]], "Si": [[2.294, 9.549, 1.299], [9.868, 9.311, 5.24], [9.443, 10.715, 11.23], [5.422, 5.111, 9.334], [3.366, 9.567, 4.057], [3.127, 0.815, 1.291], [5.868, 6.15, 0.436], [0.32, 7.284, 6.531], [8.548, 1.949, 10.938], [6.612, 11.076, 10.856], [8.559, 4.575, 1.148], [5.833, 10.749, 2.434], [6.424, 2.839, 6.431], [1.164, 4.521, 5.033], [11.006, 5.688, 11.147], [8.876, 9.439, 2.483], [0.172, 8.728, 10.985], [10.38, 5.406, 8.3], [5.84, 1.791, 3.834], [10.668, 0.574, 5.677], [2.046, 11.233, 6.359], [5.301, 9.776, 8.508], [8.02, 3.835, 8.734], [5.437, 5.558, 6.332]], "Sr": [[2.294, 3.971, 1.951], [11.194, 6.548, 2.705], [7.806, 7.401, 7.442], [7.126, 7.255, 3.566], [5.618, 2.938, 0.62], [3.208, 2.191, 9.259], [9.363, 3.408, 4.603], [0.126, 0.114, 2.655]]}}, "structure_relaxed_by_dft": {"cubic_cell_side_angstrom": 11.487, "positions_angstrom": {"Ge": [[3.985, 7.019, 1.834], [0.182, 2.801, 7.449], [4.691, 0.533, 6.45], [2.151, 8.924, 8.387], [3.326, 6.441, 4.398]], "O": [[4.09, 6.268, 6.001], [9.164, 7.856, 2.231], [8.405, 2.981, 0.742], [7.069, 1.211, 10.91], [8.759, 5.302, 8.675], [6.099, 10.597, 0.775], [7.007, 2.321, 5.015], [7.007, 5.123, 0.932], [5.775, 5.816, 7.896], [8.611, 8.339, 5.383], [1.287, 3.321, 6.16], [0.763, 0.279, 5.49], [1.472, 10.292, 7.53], [6.818, 5.985, 5.585], [4.06, 4.368, 9.554], [4.415, 0.267, 2.099], [2.21, 9.895, 2.889], [11.261, 8.435, 5.536], [3.82, 9.089, 8.714], [9.695, 0.847, 11.152], [10.574, 4.212, 7.249], [4.722, 1.14, 4.838], [10.872, 7.347, 11.02], [5.238, 10.479, 6.995], [6.605, 3.971, 9.571], [5.872, 6.31, 10.327], [2.449, 10.972, 0.529], [3.545, 1.929, 0.165], [10.646, 9.922, 10.49], [4.86, 9.698, 3.414], [2.667, 4.739, 4.435], [0.151, 4.197, 3.839], [2.925, 8.164, 4.708], [4.376, 5.487, 0.868], [1.421, 8.723, 9.945], [8.876, 2.771, 9.595], [7.304, 9.681, 2.763], [11.274, 5.238, 9.601], [1.977, 1.505, 2.197], [5.497, 10.946, 9.658], [3.062, 10.6, 5.268], [0.708, 6.0, 5.573], [9.482, 10.422, 1.309], [7.744, 3.367, 7.236], [9.974, 9.838, 3.668], [0.511, 5.246, 0.771], [1.603, 7.579, 7.426], [8.042, 10.357, 10.503], [5.786, 7.506, 1.276], [9.928, 10.648, 6.118], [3.379, 8.439, 0.936], [3.029, 0.838, 7.059], [0.746, 9.044, 0.962], [4.784, 6.606, 3.404], [6.633, 0.537, 3.126], [10.453, 1.651, 6.873], [5.725, 1.649, 7.37], [0.917, 2.402, 8.892], [10.552, 6.822, 7.516], [2.409, 6.56, 2.659], [8.997, 4.841, 2.67], [10.16, 1.205, 4.295], [9.466, 5.254, 0.02], [5.407, 2.97, 2.938], [5.271, 3.903, 6.23], [6.483, 8.76, 8.566]], "Si": [[2.283, 9.549, 1.28], [9.858, 9.285, 5.218], [9.446, 10.715, 11.204], [5.402, 5.128, 9.307], [3.354, 9.566, 4.044], [3.133, 0.828, 1.289], [5.854, 6.161, 0.425], [0.32, 7.259, 6.507], [8.543, 1.963, 10.962], [6.606, 11.074, 10.834], [8.549, 4.595, 1.171], [5.844, 10.732, 2.427], [6.42, 2.809, 6.46], [1.177, 4.484, 5.034], [10.988, 5.715, 11.14], [8.876, 9.406, 2.465], [0.169, 8.739, 10.941], [10.358, 5.401, 8.302], [5.878, 1.782, 3.856], [10.619, 0.57, 5.683], [2.023, 11.229, 6.337], [5.305, 9.761, 8.486], [7.993, 3.845, 8.769], [5.471, 5.524, 6.305]], "Sr": [[2.247, 3.954, 1.946], [11.195, 6.535, 2.747], [7.81, 7.383, 7.413], [7.139, 7.185, 3.53], [5.623, 2.945, 0.652], [3.198, 2.214, 9.262], [9.347, 3.436, 4.64], [0.098, 0.147, 2.671]]}}, "run_times": ["melt and quench on the learned potential PET-MAD-S 1.6 (with VASP's single points, to correct its pressure), 6 runs (98 to 103 atoms): 8,218 to 15,006 s each on 4 vCPUs (AMD EPYC).", "r²SCAN+rVV10 relaxation in VASP, 6 runs (98 to 103 atoms): 919 to 4,804 s each on 16 vCPUs (AMD EPYC, Intel Xeon).", "r²SCAN response to a field in VASP, 4 runs (98 to 100 atoms): 1,554 to 2,592 s each on 16 vCPUs (AMD EPYC).", "r²SCAN+rVV10 force constants in VASP, 4 runs (98 to 100 atoms): 955 to 1,401 s each on 16 vCPUs (AMD EPYC, Intel Xeon).", "r²SCAN+rVV10 elastic constants in VASP, 5 runs (98 to 103 atoms): 1,344 to 2,752 s each on 16 vCPUs (AMD EPYC, Intel Xeon).", "HSE06 levels in VASP, 4 runs (98 to 100 atoms): 203 to 286 s each on 16 vCPUs (AMD EPYC, Intel Xeon).", "r²SCAN optical spectrum in VASP, 4 runs (98 to 100 atoms): 534 to 1,045 s each on 16 vCPUs (AMD EPYC, Intel Xeon).", "r²SCAN+rVV10 elastic constants in VASP, with no result: 1,736 s on 16 vCPUs (AMD EPYC)."]}